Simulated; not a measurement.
{"formula": "Cs3Bi2Cl9", "space_group": "P-3m1", "property": "infrared spectrum", "method": {"name": "r²SCAN+rVV10, from the harmonic vibrations at Γ and the Born charges, with the response to a field in r²SCAN", "program": "dft", "known_error": "In our tests of r²SCAN on 200 measured infrared and Raman lines of 41 crystals, half of the frequencies were within 1.6% and nine in ten within 7%, soft ones worst, but no intensity was compared with a measurement."}, "notes": ["By symmetry, the optical modes are 4A1g + 5Eg, seen in Raman spectra alone; 6A2u + 8Eu, seen in infrared spectra alone; and 2A1u + A2g, seen in neither.", "Only a few kinds of bond are examined in naming a mode's motion, so it may also stretch others.", "The lines are at their harmonic, transverse frequencies. Stability away from Γ wasn't calculated. Intensities are areas, averaged over directions and for a mole of the formula as it's written. A relative one has the largest as 100, and is null where symmetry forbids the line. Brackets give the direction of the field that is absorbed. Only the main shares of the kinetic energy are given.", "The values leave out spin–orbit coupling.", "The remaining notes are on the crystal's structure and ground state.", "Without spin–orbit coupling, the gap in r²SCAN+rVV10 of a compound of Pb, Bi or Po can be far wider than the real one, as it is in PbTe and Bi₂Te₃.", "With spin–orbit coupling a gap in r²SCAN+rVV10 is usually too narrow, so it needn't be nearer the real one than the gap without."], "structure": {"cell": {"a": 7.546, "c": 9.373}, "sites": [["Cs", "1a", 0, 0, 0], ["Cs", "2d", "1/3", "2/3", 0.339], ["Bi", "2d", "1/3", "2/3", 0.8084], ["Cl", "3e", 0.5, 0, 0], ["Cl", "6i", 0.1663, 0.8337, 0.661]], "relaxed_in": "r²SCAN+rVV10", "starting_structure": "a calculated one from the Materials Project"}, "values": {"infrared_active_lines": 14, "strongest_line_cm-1": 189, "its_intensity_km_per_mol": 1327, "total_intensity_km_per_mol": 2663, "highest_polar_longitudinal_frequency_cm-1": 290, "lines": [{"frequency_cm-1": 24, "symmetry": "Eu (⊥ c)", "relative_intensity": 0, "raman_active": false, "kinetic_energy": "Cl 86%"}, {"frequency_cm-1": 33, "symmetry": "A2u (∥ c)", "relative_intensity": 0, "raman_active": false, "kinetic_energy": "Cs 89%"}, {"frequency_cm-1": 34, "symmetry": "A1u", "relative_intensity": null, "raman_active": false, "kinetic_energy": "Cl 100%"}, {"frequency_cm-1": 39, "symmetry": "Eg", "relative_intensity": null, "raman_active": true, "kinetic_energy": "Cs 70%, Cl 20%"}, {"frequency_cm-1": 44, "symmetry": "A1g", "relative_intensity": null, "raman_active": true, "kinetic_energy": "Cs 93%"}, {"frequency_cm-1": 46, "symmetry": "Eu (⊥ c)", "relative_intensity": 0, "raman_active": false, "kinetic_energy": "Cs 81%, Cl 15%"}, {"frequency_cm-1": 49, "symmetry": "Eg", "relative_intensity": null, "raman_active": true, "kinetic_energy": "Cl 66%, Cs 27%"}, {"frequency_cm-1": 49, "symmetry": "Eu (⊥ c)", "relative_intensity": 5, "raman_active": false, "kinetic_energy": "Cs 67%, Bi 23%"}, {"frequency_cm-1": 52, "symmetry": "A2u (∥ c)", "relative_intensity": 5, "raman_active": false, "kinetic_energy": "Cs 74%"}, {"frequency_cm-1": 52, "symmetry": "A2g", "relative_intensity": null, "raman_active": false, "kinetic_energy": "Cl 100%"}, {"frequency_cm-1": 74, "symmetry": "A1u", "relative_intensity": null, "raman_active": false, "kinetic_energy": "Cl 100%"}, {"frequency_cm-1": 75, "symmetry": "Eu (⊥ c)", "relative_intensity": 0, "raman_active": false, "kinetic_energy": "Cl 98%"}, {"frequency_cm-1": 84, "symmetry": "A1g", "relative_intensity": null, "raman_active": true, "kinetic_energy": "Bi 59%, Cl 34%"}, {"frequency_cm-1": 85, "symmetry": "Eg", "relative_intensity": null, "raman_active": true, "kinetic_energy": "Bi 62%, Cl 35%"}, {"frequency_cm-1": 89, "symmetry": "Eu (⊥ c)", "relative_intensity": 13, "raman_active": false, "kinetic_energy": "Cl 84%"}, {"frequency_cm-1": 92, "symmetry": "A2u (∥ c)", "relative_intensity": 6, "raman_active": false, "kinetic_energy": "Cl 81%, Bi 18%"}, {"frequency_cm-1": 110, "symmetry": "Eu (⊥ c)", "relative_intensity": 0, "raman_active": false, "kinetic_energy": "Cl 99%"}, {"frequency_cm-1": 112, "symmetry": "Eg", "relative_intensity": null, "raman_active": true, "kinetic_energy": "Cl 93%"}, {"frequency_cm-1": 116, "symmetry": "A2u (∥ c)", "relative_intensity": 1, "raman_active": false, "kinetic_energy": "Cl 96%"}, {"frequency_cm-1": 125, "symmetry": "A1g", "relative_intensity": null, "raman_active": true, "kinetic_energy": "Cl 75%, Bi 24%"}, {"frequency_cm-1": 189, "symmetry": "Eu (⊥ c)", "relative_intensity": 100, "raman_active": false, "kinetic_energy": "Cl 87%", "motion": "stretches Bi–Cl"}, {"frequency_cm-1": 210, "symmetry": "A2u (∥ c)", "relative_intensity": 54, "raman_active": false, "kinetic_energy": "Cl 82%, Bi 17%", "motion": "stretches Bi–Cl"}, {"frequency_cm-1": 246, "symmetry": "Eg", "relative_intensity": null, "raman_active": true, "kinetic_energy": "Cl 85%", "motion": "stretches Bi–Cl"}, {"frequency_cm-1": 259, "symmetry": "Eu (⊥ c)", "relative_intensity": 16, "raman_active": false, "kinetic_energy": "Cl 94%", "motion": "stretches Bi–Cl"}, {"frequency_cm-1": 288, "symmetry": "A2u (∥ c)", "relative_intensity": 0, "raman_active": false, "kinetic_energy": "Cl 99%", "motion": "stretches Bi–Cl"}, {"frequency_cm-1": 291, "symmetry": "A1g", "relative_intensity": null, "raman_active": true, "kinetic_energy": "Cl 89%", "motion": "stretches Bi–Cl"}]}, "ground_state": {"method": "r²SCAN+rVV10", "program": "dft", "energy_above_hull_meV_per_atom": 0, "magnetic_order": "none"}, "notes_on_the_results": {"notes": ["The Born charges, as means over directions and each element's atoms, are 1.30 for Cs, 4.16 for Bi and −1.36 for Cl. A line's dipole needn't follow from the mean Born charges, since their principal values run from −3.38 to −0.67 for Cl.", "The remaining notes are on the crystal's structure and ground state.", "The crystal's relaxation began in space group P321 with 14 atoms in the primitive cell, and ended within 0.03 Å of the higher symmetry of space group P-3m1."]}, "run_times": {"this_property": ["r²SCAN+rVV10 finite-difference Γ-point phonons with their ground state (14 atoms, 18 k-points): 55 s on 16 vCPUs (AMD EPYC).", "r²SCAN DFPT permittivity and Born charges with their ground state (14 atoms, 18 k-points, further k-points of its own for the field's response): 18 s on 16 vCPUs (AMD EPYC).", "Together these used 19 vCPU-minutes."]}}